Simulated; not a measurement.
{"formula": "BaLaAgTe3", "space_group": "P2_1/m", "property": "spin–orbit splittings at the band edges", "method": {"name": "r²SCAN with spin–orbit coupling", "program": "dft", "known_error": "In our tests on 11 semiconductors with no atom heavier than tellurium, r²SCAN's split-off energies were typically 5% under the measured ones (in Carrier and Wei, arXiv:cond-mat/0403409), while its gaps are usually too narrow, and its spin splittings have had only one test against measurement (Sakano et al., arXiv:1205.3005)."}, "notes": ["The bands, and so the gap, were made self-consistent with spin–orbit coupling, with no atom moved.", "The crystal has an inversion, which with time reversal keeps every level twofold, so no band's spins are split.", "Coordinates of k are in the reciprocal axes of the conventional cell.", "The remaining notes are on the crystal's structure and ground state.", "r²SCAN+rVV10 puts Cu's and Ag's filled d levels too high, so such a compound's gap is typically 0.6 to 1.1 eV too narrow, and can close.", "With spin–orbit coupling a gap in r²SCAN+rVV10 is usually too narrow, so it needn't be nearer the real one than the gap without."], "caution": "Some of these results are doubtful; see the notes after them.", "structure": {"cell": {"a": 9.491, "b": 4.591, "c": 10.1, "beta": 103.83}, "sites": [["Ag", "2e", 0.0801, 0.25, 0.0812], ["Ba", "2e", 0.1893, 0.25, 0.7419], ["La", "2e", 0.6763, 0.25, 0.6649], ["Te", "2e", 0.0978, 0.25, 0.3683], ["Te", "2e", 0.5616, 0.25, 0.3337], ["Te", "2e", 0.766, 0.25, 0.9876]], "relaxed_in": "r²SCAN+rVV10", "starting_structure": "a calculated one from the Open Quantum Materials Database"}, "values": {"r²SCAN_gap_without_the_coupling_eV": 1.06, "r²SCAN_gap_with_the_coupling_eV": 0.94, "valence_top_at": "Γ", "conduction_bottom_at": "zone-boundary point k = (0, 0, 0.5)", "valence_spin_splitting_meV": 0, "valence_spin_splitting_coefficient_α_eV_Å": 0, "conduction_spin_splitting_meV": 0, "conduction_spin_splitting_coefficient_α_eV_Å": 0}, "ground_state": {"method": "r²SCAN+rVV10", "program": "dft", "energy_above_hull_meV_per_atom": 24, "magnetic_order": "none"}, "notes_on_the_results": {"notes": ["Without the coupling, the valence edge at Γ has three levels within 411 meV. With it, the second pair of levels there lies 221 meV lower than the first, and the third 597 meV lower. The closest fit to one threefold level has a split-off energy of 389 meV. That doesn't count as a value, since levels so far apart may be unrelated, and fit by chance.", "Without the coupling, the conduction edge isn't a threefold level that lies clear of the other bands, so it gets no split-off energy.", "The remaining notes are on the crystal's structure and ground state.", "The crystal's relaxation moved far from the starting structure.", "The crystal lies 24 meV per atom above another structure of this formula, one built by analogy with a form of BaYAgTe₃, in space group Cmcm."]}, "run_times": {"this_property": ["r²SCAN single point, 2 runs (12 atoms): 14 s (30 k-points) and 27 s (90 k-points) on 4 vCPUs (AMD EPYC).", "r²SCAN single point with band energies (12 atoms, 30 k-points, bands at 78 k-points): 10 s on 16 vCPUs (AMD EPYC).", "r²SCAN single point with band energies (12 atoms, 30 k-points, bands at 12 k-points): 19 s on 4 vCPUs (AMD EPYC).", "r²SCAN+SOC single point with band energies (12 atoms, 30 k-points, with a search for the band edges over many further k-points): 20 s on 16 vCPUs (AMD EPYC).", "Together these used 12 vCPU-minutes."]}}